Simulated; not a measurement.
{"formula": "CaMgSiO4", "space_group": "Pnma", "property": "Seebeck coefficient against doping and temperature", "of": {"carriers": "electrons"}, "method": {"name": "Boltzmann equation at a constant relaxation time, on r²SCAN's bands with spin–orbit coupling", "program": "The DFT code and BoltzTraP2 26.3.1", "known_error": "In our only tests with gaps over 1 eV in r²SCAN, on three oxides and TiCoSb, whose gaps reach 2.2 eV, it fell short of all 14 measured coefficients, typically by a third. Our checks add no k-points between the lines that a note describes, so a value can occasionally be off by several times what they show, above all where many bands cross near an edge, as in a supercell."}, "notes": ["Each mass is that of one parabolic band with as many electrons and the same conductivity or Seebeck coefficient.", "The values without an axis are for grains of all orientations side by side.", "While one sign of carrier conducts, the coefficient depends on how the relaxation time changes with energy, and not on its length. The second set of values has scattering in proportion to the density of states, which in doped crystals missed measurements by more, nearly always falling short, and sometimes had the wrong sign.", "The highest power factor is sought among the dopings of 10¹⁷ to 10²¹ per cm³ that give the coefficient the carriers' own sign, and leave the Fermi level within 0.5 eV of the gap.", "Doping only moves the Fermi level in the static crystal's bands, which is crude at 10²¹ per cm³. Phonon drag and polarons are left out, and whether the crystal can be so doped or so heated isn't calculated.", "The remaining notes are on the crystal's structure and ground state.", "The gap in r²SCAN is typically 20 to 30% too narrow, by our tests."], "caution": "The crystal's structure or ground state is in some doubt; see the notes after the results.", "values": {"net_doping_per_cm3": [1e+18, 1e+19, 1e+20, 1e+21], "seebeck_coefficient_microvolt_per_K": {"300 K": [-396, -206, -65, null], "600 K": [-486, -291, -119, null], "900 K": [-540, -343, -160, null]}, "seebeck_coefficient_with_scattering_by_density_of_states_microvolt_per_K": {"300 K": [-352, -166, -42, null], "600 K": [-439, -245, -83, null], "900 K": [-490, -295, -118, null]}, "seebeck_coefficient_by_axis_microvolt_per_K": {"a": {"300 K": [null, null, -65, null], "600 K": [-486, -291, -119, null], "900 K": [-540, -343, -160, null]}, "b": {"300 K": [-396, -206, -65, null], "600 K": [-486, -291, -119, null], "900 K": [-540, -343, -160, null]}, "c": {"300 K": [-396, -206, -65, null], "600 K": [-486, -291, -119, null], "900 K": [-540, -344, -161, null]}}, "conductivity_over_relaxation_time_1e18_per_ohm_m_s": {"300 K": [0.059, 0.59, 5.6, null], "600 K": [0.057, 0.57, 5.5, null], "900 K": [0.056, 0.56, 5.4, null]}, "conductivity_over_relaxation_time_by_axis_1e18_per_ohm_m_s": {"a": {"300 K": [null, null, 5.7, null], "600 K": [0.058, 0.58, 5.6, null], "900 K": [0.056, 0.56, 5.5, null]}, "b": {"300 K": [0.059, 0.59, 5.6, null], "600 K": [0.057, 0.57, 5.5, null], "900 K": [0.056, 0.56, 5.4, null]}, "c": {"300 K": [0.059, 0.58, 5.6, null], "600 K": [0.057, 0.57, 5.5, null], "900 K": [0.056, 0.56, 5.4, null]}}, "fermi_level_above_the_conduction_band_bottom_eV": {"300 K": [-0.05, 0.02, 0.16, null], "600 K": [-0.16, -0.04, 0.15, null], "900 K": [-0.29, -0.11, 0.12, null]}, "conductivity_mass_in_electron_masses": {"300 K": [0.48, 0.48, 0.5, null], "600 K": [0.49, 0.49, 0.51, null], "900 K": [0.5, 0.51, 0.52, null]}, "seebeck_mass_in_electron_masses": {"300 K": [0.47, 0.47, 0.48, null], "600 K": [0.47, 0.47, 0.48, null], "900 K": [0.48, 0.48, 0.48, null]}, "highest_power_factor_over_relaxation_time_1e10_W_per_m_K2_s": {"300 K": 2.8, "600 K": 7.9, "900 K": 14}, "doping_at_that_power_factor_per_cm3": {"300 K": 3e+19, "600 K": 8e+19, "900 K": 1e+20}, "seebeck_coefficient_at_that_power_factor_microvolt_per_K": {"300 K": -134, "600 K": -133, "900 K": -134}, "gap_of_these_bands_eV": 5.46}, "structure": {"cell": {"a": 11.091, "b": 6.366, "c": 4.815}, "sites": [["Ca", "4c", 0.2236, 0.25, 0.4777], ["Mg", "4a", 0, 0, 0], ["Si", "4c", 0.4194, 0.25, 0.911], ["O", "4c", 0.0518, 0.25, 0.7476], ["O", "4c", 0.4232, 0.25, 0.2469], ["O", "8d", 0.1469, 0.5448, 0.2723]], "relaxed_in": "r²SCAN", "starting_structure": "a measured one from the Crystallography Open Database"}, "ground_state": {"method": "r²SCAN", "program": "dft", "energy_above_hull_meV_per_atom": 0, "magnetic_order": "none"}, "notes_on_the_results": {"notes": ["The bands have a gap of 5.46 eV, against a gap of 5.46 eV without spin–orbit coupling.", "Within 0.3 eV of their bottom, the conduction bands have minima at Γ (one valley).", "The sums count the calculated bands' states within 1.2 eV of the band edges, with BoltzTraP2's limit on the Fermi function's argument (fd._FD_XMAX) set to 60. For the second set, our script finds the mean squared velocity at each energy in bins of 0.005 meV, on up to eight randomly shifted k-meshes.", "BoltzTraP2 interpolated the bands from 296 k-points that symmetry leaves distinct, and misses further points near the edges by about 1 meV. The crystal's lattice planes lie up to 11.1 Å apart, so each k-point near a band edge was put on a line of 12 across the zone, at right angles to those planes. As a check, the sums were repeated with lines of half as many, and with a Fourier series that is smoother from one line to the next, each time with other random shifts. That changes the given tables of Seebeck coefficients and conductivities by 5% or less, with a coefficient's size taken as at least 86 μV/K and at most 500. Any that it changes by over 5%, or doesn't give, is null, as is an axis's coefficient wherever its conductivity is. So is any mass or power factor that rests on one, or itself changes by over 10%, or whose best doping isn't settled.", "A Seebeck coefficient is also null where the Fermi level would lie over 0.5 eV beyond the gap, which wasn't calculated.", "The remaining notes are on the crystal's structure and ground state.", "Learned potentials relaxed some other structures of this formula and put them higher, and DFT didn't calculate them, so one may still be lower."]}, "run_times": {"this_property": ["r²SCAN+SOC single point with band energies, 4 runs (28 atoms, 24 k-points): from 35 s (bands at 27 k-points) to 5.5 min (bands at 191 k-points) on 16 vCPUs, summing to 7.9 min.", "BoltzTraP2, band interpolation and Boltzmann transport, 3 runs (28 atoms, 22 bands): from 38 s (194 irreducible k-points) to 43 s (296 irreducible k-points) on 4 vCPUs (AMD EPYC), summing to 2.0 min.", "BoltzTraP2, band interpolation and search for valleys (28 atoms, 22 bands, 111 irreducible k-points): 2 s on 4 vCPUs (Intel Xeon).", "Together these used 2.2 vCPU-hours."]}}